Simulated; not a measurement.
{"formula": "NbRh5In4", "space_group": "P4/mmm", "property": "Bader charges", "method": {"name": "r²SCAN, with Bader's analysis of the density", "program": "our DFT code", "known_error": "In our tests on over 100 crystals, our DFT code's and VASP's mean charges of an element differed by 0.01 e in the median, and by about 0.3 e at most, in perchlorates, where our DFT code's match a calculation with all the electrons."}, "notes": ["Sites are numbered by element in the order of the structure's list, and are given only where an element's atoms differ by 0.05 e or more.", "A Bader charge is not an oxidation state: in a salt it's usually smaller, and in an alloy it also counts how the atoms share the space.", "Our own script averages the atoms' charges, and gives any maximum of the density on a bond between two like atoms of a non-metal or metalloid to those atoms.", "Electrons between the atoms, as in an electride, count as an atom's unless the density has a maximum there."], "structure": {"cell": {"a": 3.062, "c": 17.421}, "sites": [["Nb", "1a", 0, 0, 0], ["Rh", "1d", 0.5, 0.5, 0.5], ["Rh", "2h", 0.5, 0.5, 0.0983], ["Rh", "2h", 0.5, 0.5, 0.3017], ["In", "2g", 0, 0, 0.2021], ["In", "2g", 0, 0, 0.401]], "relaxed_in": "r²SCAN", "starting_structure": "a calculated one from the Alexandria database"}, "values": {"mean_charges_e": {"Nb": 1.25, "Rh": -0.78, "In": 0.66}, "charges_of_unlike_sites_e": {"Rh1": -0.69, "Rh2": -0.91, "Rh3": -0.69, "In1": 0.63, "In2": 0.68}, "mean_basin_volumes_Å3": {"Nb": 13.6, "Rh": 18.0, "In": 14.9}}, "ground_state": {"method": "r²SCAN", "program": "our DFT code", "energy_above_hull_meV_per_atom": 39, "magnetic_order": "none"}, "run_times": {"this_property": ["Our DFT code, r²SCAN single point with Bader charges (10 atoms, 512 k-points): 27 s on 4 vCPUs (AMD EPYC)."]}}